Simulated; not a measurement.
{"material": "amorphous SiO₂/largely crystalline HfO₂ with an oxide layer of 50% In and 50% Mo", "family": "dipole layers between amorphous silica and largely crystalline hafnia", "design": {"dopant": "Mo", "codopant": "In", "share": 50}, "added_cations_1e14_per_cm2": {"In": 3.63, "Mo": 3.63}, "method": "Learned potentials made this structure. NEP89 quenched the two films, and PET-MAD relaxed them, and then, with every mass set to 25 u, melted the middle of the stack at 5000 K, held it at 3200 K for 4.5 ps, cooled it to 1400 K in 9 ps and then to 100 K, and relaxed it. r²SCAN at 500 eV (PAW, Γ point, dipole correction) then relaxed it for up to 12 steps, towards 0.12 eV/Å. Atoms tagged 0 stayed where the potentials put them, and those tagged 2 moved as one body. The undoped stacks' and crystalline oxides' values were calculated beforehand in the DFT code, with the same PAW files. A threshold shift is the vacuum step of a blank, which is the same stack with a layer of HfO₂, less this stack's.", "check_against_measurements": "This method missed its check: for six elements, differences between mean shifts were 0.32 V off, where 0.25 was allowed and predicting no change gives 0.44. That supports a large change's direction, and not its size. The other quantities are unchecked. No measured shift was compared for In. No measured shift was compared for Mo.", "limits": "There is no silicon channel, gate metal or fixed charge, and the layer was put at the interface by hand. The potentials have no explicit long-range electrostatics. PET-MAD's energies favour large dipoles more than r²SCAN's do, so it probably exaggerates differences between layers. The slab's free faces can set its gap. The melt's height is fixed by an assumed volume for each oxide, which the added thickness mostly repeats.", "note": "This is one small glass. Its step scatters from glass to glass by 0.6 to 1.2 V, depending on the layer, so only the mean of many is a prediction. A state's shares are as the DFT code divides it among the atoms, and another division would give other shares.", "zero_of_the_shifts": "The blank only adds HfO₂ to HfO₂, which should shift nothing, yet its vacuum step lies 0.26 ± 0.05 V from that of the stack with no layer, for an unknown cause. So the zero of these shifts is unsure by about that much, and those from the blank were mostly more negative than the measured ones. This layer's mean shift is negative from the blank and positive from the stack with no layer, so the calculation doesn't show which way it moves a threshold.", "threshold_shift_of_all_cells_V": {"mean": -0.236, "standard_error": 0.079, "cells": 126, "mean_from_the_stack_with_no_layer": 0.022}, "r2SCAN": {"vacuum_step_hafnia_less_silica_eV": -1.739, "slab_gap_eV": 2.632, "highest_filled_state_shares": {"O": 0.95, "Si": 0.02, "Hf": 0.01, "Mo": 0.01, "In": 0.02}, "lowest_empty_state_shares": {"O": 0.38, "Si": 0.01, "Hf": 0.01, "Mo": 0.58, "In": 0.03}, "threshold_shift_V": 0.972, "largest_force_left_eV_per_angstrom": 0.053, "dopants": {"In": {"effective_coordination_number": 5.07, "oxygen_bond_angstrom": 2.132, "share_of_its_oxygens_on_Si": 0.2, "share_of_its_oxygens_on_Hf": 0.55}, "Mo": {"effective_coordination_number": 3.92, "oxygen_bond_angstrom": 1.78, "share_of_its_oxygens_on_Si": 0.12, "share_of_its_oxygens_on_Hf": 0.31}}, "Si_O_Si_bridges": 45, "oxygens_on_one_Si": 6, "O_O_bonds": 0}, "structure_from_the_learned_potentials": {"cell_angstrom": [10.5, 10.5, 30.0], "elements": "O Si Si O O Si Si O O Si O O O O O O Si Si O O O O O Si O O O O O Si O O Si Si Si O O O O O Si O Si O O Si O Si O O O O O O Si Si Si O Si O Si O O O O O Si Si Si O O O O O Hf O O O O O Hf O Hf O Hf O O O O Hf O O O O O Hf O Hf Hf O Hf O O Hf Hf O O O O Hf O O Hf O O Hf Hf O Hf Hf O Hf Hf O O O Hf O O O O Hf O Hf O O Hf Hf O O O O O O O Mo O O O O In In O O In In O O O Mo O O O O O O O O Mo Mo", "tags": "10001001011011011111001100001111101001110010110010011001110010110010011122221221212122121122222112222121121211221221121211111121211221122211111111111111111111111111111111", "positions_angstrom": [[5.654, 0.47, 14.374], [0.858, 0.258, 6.691], [0.683, 7.931, 6.343], [0.767, 7.976, 7.973], [3.417, 8.517, 20.933], [5.648, 7.048, 6.597], [1.409, 3.101, 6.756], [3.519, 5.942, 12.539], [6.904, 7.275, 5.545], [1.964, 1.725, 12.346], [10.314, 9.336, 12.18], [8.52, 2.298, 8.218], [3.507, 2.235, 12.56], [5.339, 0.479, 11.612], [2.857, 6.079, 8.063], [2.137, 0.1, 12.375], [1.96, 6.396, 12.3], [4.681, 1.987, 11.463], [8.583, 7.478, 11.484], [1.828, 9.028, 10.353], [10.346, 3.455, 6.498], [1.143, 9.414, 5.809], [8.367, 2.644, 10.959], [9.126, 8.983, 11.132], [4.306, 6.373, 5.942], [8.108, 4.556, 6.997], [7.948, 8.412, 7.63], [8.141, 2.042, 5.745], [7.906, 10.039, 11.41], [7.617, 2.562, 9.522], [7.981, 4.827, 12.153], [1.61, 6.235, 10.696], [4.681, 6.906, 11.806], [8.178, 8.204, 6.009], [6.547, 0.011, 10.656], [1.36, 10.481, 8.214], [1.685, 6.778, 5.815], [3.917, 2.029, 9.987], [6.26, 9.298, 9.617], [1.938, 7.965, 12.74], [8.206, 0.493, 6.299], [6.148, 6.028, 7.746], [7.017, 1.249, 14.65], [6.993, 0.261, 7.394], [1.517, 2.336, 10.88], [1.427, 9.253, 11.93], [1.627, 2.932, 8.343], [8.802, 3.104, 6.822], [9.846, 9.238, 9.685], [5.395, 8.51, 7.327], [6.852, 3.969, 9.248], [6.67, 1.291, 9.681], [4.038, 6.972, 10.273], [9.749, 0.4, 6.813], [2.838, 5.842, 6.469], [2.533, 2.893, 9.733], [7.718, 6.134, 11.133], [6.151, 6.336, 11.439], [6.639, 9.308, 8.062], [1.596, 1.596, 6.123], [7.438, 3.252, 12.166], [2.412, 4.269, 6.183], [4.89, 8.186, 12.753], [5.856, 3.1, 11.735], [9.667, 7.594, 5.82], [8.064, 9.692, 5.304], [2.906, 5.954, 9.691], [0.899, 9.18, 9.064], [7.376, 5.182, 8.314], [8.131, 5.987, 9.531], [7.581, 2.338, 13.519], [3.143, 4.378, 9.934], [4.745, 6.73, 22.885], [4.415, 8.48, 24.696], [3.267, 10.23, 24.27], [7.224, 4.98, 24.649], [8.69, 4.984, 20.924], [9.668, 8.483, 24.693], [7.267, 10.234, 22.69], [9.009, 8.392, 16.938], [0.603, 1.48, 23.163], [6.44, 5.045, 17.435], [5.86, 4.979, 23.171], [8.794, 6.523, 18.808], [3.27, 3.23, 24.267], [1.972, 4.986, 24.646], [5.85, 3.142, 19.148], [7.273, 6.724, 22.688], [6.184, 1.459, 21.04], [7.735, 10.254, 20.549], [4.743, 3.23, 22.877], [4.741, 10.233, 22.885], [9.994, 6.734, 22.88], [1.97, 1.48, 24.636], [9.668, 4.986, 24.696], [2.156, 10.275, 20.54], [3.638, 10.016, 18.903], [8.523, 6.73, 24.273], [5.858, 1.482, 23.174], [9.666, 1.476, 24.691], [8.521, 3.231, 24.278], [9.725, 1.957, 16.988], [2.017, 3.234, 22.683], [2.147, 3.218, 20.626], [5.069, 5.188, 19.014], [7.273, 3.231, 22.692], [3.388, 4.788, 20.381], [9.993, 3.234, 22.888], [0.88, 1.441, 21.049], [10.106, 1.57, 18.943], [9.987, 10.23, 22.875], [7.226, 8.48, 24.642], [10.103, 4.993, 19.484], [2.017, 10.227, 22.682], [2.022, 6.73, 22.683], [7.409, 3.259, 20.54], [7.588, 6.759, 20.602], [4.412, 1.485, 24.695], [4.888, 8.505, 19.568], [3.27, 6.729, 24.271], [3.805, 6.868, 19.046], [5.002, 1.322, 19.264], [2.329, 6.7, 20.51], [6.302, 7.073, 18.928], [0.912, 4.977, 21.1], [0.826, 3.342, 19.106], [0.608, 4.984, 23.168], [3.437, 1.616, 20.469], [1.974, 8.482, 24.64], [8.656, 1.627, 20.522], [0.93, 8.627, 20.817], [8.521, 10.23, 24.272], [7.224, 1.484, 24.65], [7.429, 6.773, 17.109], [6.16, 8.421, 21.107], [4.414, 4.976, 24.69], [0.607, 8.484, 23.165], [5.856, 8.482, 23.171], [8.683, 3.529, 18.818], [6.654, 7.957, 15.725], [6.13, 5.098, 20.866], [9.208, 10.229, 19.045], [6.224, 10.171, 19.142], [8.136, 10.441, 14.714], [1.402, 8.719, 17.464], [3.57, 3.139, 16.472], [0.804, 5.681, 13.206], [0.134, 9.549, 15.067], [8.591, 5.489, 16.071], [9.846, 3.866, 14.754], [0.376, 1.989, 15.313], [5.254, 8.992, 14.582], [1.883, 0.612, 16.031], [0.772, 5.926, 15.964], [10.158, 8.357, 19.001], [8.008, 3.556, 16.793], [6.997, 2.002, 16.063], [1.899, 3.29, 15.976], [3.846, 9.209, 16.243], [10.184, 5.588, 14.743], [0.862, 2.116, 13.403], [4.014, 1.602, 17.437], [1.332, 0.438, 18.746], [3.747, 4.457, 17.656], [8.666, 8.422, 20.719], [4.574, 3.397, 15.144], [0.875, 6.577, 19.131], [9.214, 7.337, 14.334], [9.084, 8.927, 15.217], [2.544, 9.994, 17.186]]}, "structure_after_r2SCAN": {"cell_angstrom": [10.5, 10.5, 30.0], "elements": "O Si Si O O Si Si O O Si O O O O O O Si Si O O O O O Si O O O O O Si O O Si Si Si O O O O O Si O Si O O Si O Si O O O O O O Si Si Si O Si O Si O O O O O Si Si Si O O O O O Hf O O O O O Hf O Hf O Hf O O O O Hf O O O O O Hf O Hf Hf O Hf O O Hf Hf O O O O Hf O O Hf O O Hf Hf O Hf Hf O Hf Hf O O O Hf O O O O Hf O Hf O O Hf Hf O O O O O O O Mo O O O O In In O O In In O O O Mo O O O O O O O O Mo Mo", "tags": "10001001011011011111001100001111101001110010110010011001110010110010011122221221212122121122222112222121121211221221121211111121211221122211111111111111111111111111111111", "positions_angstrom": [[6.07, 0.809, 14.368], [0.858, 0.258, 6.691], [0.683, 7.931, 6.343], [0.767, 7.976, 7.973], [4.03, 9.17, 20.634], [5.648, 7.048, 6.597], [1.409, 3.101, 6.756], [3.759, 6.162, 12.486], [6.904, 7.275, 5.545], [2.065, 1.831, 12.276], [10.369, 9.472, 12.189], [8.52, 2.298, 8.218], [3.602, 2.35, 12.527], [5.382, 0.544, 11.64], [2.857, 6.079, 8.063], [2.234, 0.209, 12.323], [2.195, 6.553, 12.248], [4.787, 2.08, 11.444], [8.74, 7.535, 11.432], [1.836, 9.067, 10.349], [10.346, 3.455, 6.498], [1.143, 9.414, 5.809], [8.466, 2.707, 10.917], [9.187, 9.067, 11.132], [4.306, 6.373, 5.942], [8.108, 4.556, 6.997], [7.948, 8.412, 7.63], [8.141, 2.042, 5.745], [7.923, 10.054, 11.448], [7.653, 2.583, 9.527], [8.134, 4.945, 12.054], [1.779, 6.354, 10.678], [4.88, 7.081, 11.666], [8.178, 8.204, 6.009], [6.568, 0.026, 10.676], [1.36, 10.481, 8.214], [1.685, 6.778, 5.815], [4.026, 2.102, 9.962], [6.284, 9.32, 9.627], [2.039, 8.098, 12.732], [8.206, 0.493, 6.299], [6.148, 6.028, 7.746], [7.443, 1.568, 14.648], [6.993, 0.261, 7.394], [1.61, 2.378, 10.809], [1.495, 9.369, 11.917], [1.627, 2.932, 8.343], [8.802, 3.104, 6.822], [9.862, 9.317, 9.68], [5.395, 8.51, 7.327], [6.852, 3.969, 9.248], [6.722, 1.307, 9.717], [4.186, 7.042, 10.155], [9.749, 0.4, 6.813], [2.838, 5.842, 6.469], [2.618, 2.94, 9.678], [7.866, 6.217, 11.046], [6.307, 6.438, 11.325], [6.639, 9.308, 8.062], [1.596, 1.596, 6.123], [7.59, 3.396, 12.115], [2.412, 4.269, 6.183], [5.135, 8.416, 12.53], [5.998, 3.147, 11.746], [9.667, 7.594, 5.82], [8.064, 9.692, 5.304], [3.028, 6.002, 9.661], [0.899, 9.18, 9.064], [7.376, 5.182, 8.314], [8.22, 6.004, 9.451], [7.881, 2.68, 13.525], [3.224, 4.423, 9.917], [5.37, 7.37, 22.581], [5.04, 9.119, 24.392], [3.891, 10.87, 23.966], [7.848, 5.62, 24.346], [9.292, 5.607, 20.647], [10.293, 9.123, 24.389], [7.891, 10.873, 22.386], [9.489, 8.948, 16.653], [1.227, 2.12, 22.859], [6.908, 5.609, 17.154], [6.484, 5.619, 22.867], [9.354, 7.121, 18.521], [3.894, 3.869, 23.963], [2.596, 5.625, 24.342], [6.413, 3.767, 18.875], [7.897, 7.364, 22.384], [6.769, 2.07, 20.722], [8.29, 10.862, 20.259], [5.367, 3.87, 22.573], [5.366, 10.872, 22.581], [10.618, 7.373, 22.576], [2.595, 2.12, 24.332], [10.292, 5.625, 24.392], [2.772, 10.891, 20.242], [4.212, 10.61, 18.538], [9.147, 7.37, 23.969], [6.482, 2.122, 22.871], [10.29, 2.116, 24.387], [9.145, 3.871, 23.974], [10.298, 2.448, 16.862], [2.642, 3.874, 22.38], [2.748, 3.851, 20.316], [5.601, 5.791, 18.722], [7.897, 3.87, 22.388], [3.977, 5.418, 20.109], [10.618, 3.874, 22.584], [1.496, 2.069, 20.745], [10.711, 2.126, 18.771], [10.612, 10.87, 22.571], [7.851, 9.12, 24.338], [10.674, 5.591, 19.187], [2.642, 10.867, 22.379], [2.646, 7.369, 22.379], [7.987, 3.876, 20.244], [8.178, 7.368, 20.304], [5.036, 2.124, 24.392], [5.478, 9.127, 19.265], [3.894, 7.369, 23.967], [4.359, 7.496, 18.759], [5.601, 1.948, 18.892], [2.902, 7.332, 20.213], [6.854, 7.677, 18.635], [1.508, 5.594, 20.795], [1.406, 3.942, 18.817], [1.233, 5.624, 22.865], [4.024, 2.24, 20.083], [2.598, 9.122, 24.336], [9.242, 2.235, 20.284], [1.538, 9.242, 20.531], [9.145, 10.869, 23.968], [7.848, 2.124, 24.347], [7.917, 7.319, 16.844], [6.764, 9.062, 20.797], [5.038, 5.616, 24.386], [1.231, 9.124, 22.861], [6.48, 9.121, 22.867], [9.224, 4.144, 18.55], [7.173, 8.382, 15.367], [6.722, 5.725, 20.567], [9.751, 10.816, 18.785], [6.792, 10.782, 18.83], [8.614, 10.842, 14.556], [1.857, 9.206, 17.186], [4.258, 3.788, 16.11], [1.135, 5.731, 13.151], [0.677, 9.998, 14.823], [9.062, 5.967, 15.937], [10.175, 4.201, 14.821], [0.965, 2.493, 15.23], [5.677, 9.324, 14.276], [2.476, 1.085, 15.785], [1.288, 6.264, 15.894], [10.709, 8.959, 18.734], [8.514, 3.991, 16.543], [7.517, 2.301, 16.082], [2.659, 3.772, 15.373], [4.31, 9.55, 15.975], [10.638, 5.927, 14.72], [0.935, 2.264, 13.281], [4.677, 2.275, 17.07], [1.887, 0.94, 18.477], [4.212, 5.04, 17.39], [9.256, 9.027, 20.45], [5.424, 4.158, 14.942], [1.434, 7.188, 18.867], [9.823, 7.649, 14.207], [9.635, 9.355, 14.921], [3.065, 10.414, 16.912]]}, "run_times": ["melt and quench of 2 cells with the learned potential PET-MAD, 64 runs (170 atoms): 1,964 to 9,350 s each on 4 vCPUs (AMD EPYC, Intel Xeon).", "r²SCAN relaxation, 128 runs (170 atoms): 116 to 1,309 s each on 16 vCPUs (AMD EPYC, Intel Xeon).", "HSE06 single point, 4 runs (170 atoms): 805 to 995 s each on 16 vCPUs (Intel Xeon)."]}